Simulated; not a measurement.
{"formula": "CrN", "space_group": "Cmcm", "property": "magnetic ground state among collinear orders", "method": {"name": "r²SCAN", "program": "dft", "known_error": "On insulators without a U in our tests, it told rightly whether a magnet has a net moment or is an antiferromagnet in 124 of 135, missed measured ordered moments by 0.4 μB on average, and gave an order to 9 of 22 that really have none. Its competing phases and elements may have used one too. Put on one zero, their energies agreed within 0.13 meV per atom in nine of ten, but about one magnetic run in fifty ended in another state."}, "notes": ["The moments are spins alone, and a site's is that within a sphere whose radius is about 0.4 of its atom's shortest bond.", "The crystal's structure is within 0.1 Å of space group P6_3/mmc."], "caution": "Some of these results are doubtful; see the notes after them.", "structure": {"cell": {"a": 2.844, "b": 4.992, "c": 4.983}, "sites": [["Cr", "4a", 0, 0, 0], ["N", "4c", 0, 0.3297, 0.25]], "relaxed_in": "r²SCAN", "starting_structure": "a calculated one from the Open Quantum Materials Database"}, "values": {"magnetic_order": "antiferromagnetic", "kind_of_order_is_decided_in_this_method": true, "net_moment_μB_per_formula_unit": 0.0, "site_moments_μB": {"Cr": [2.19, -2.19]}, "list_of_orders": [{"order": "the ground state's order (spins opposed in all of the Cr–Cr pairs at 2.49 Å, all at 2.84 Å, half at 2.87 Å, none at 3.78 Å, half at 3.80 Å, half at 4.94 Å and none at 4.99 Å)", "energy_meV_per_magnetic_atom": -429}, {"order": "spins opposed in all of the Cr–Cr pairs at 2.49 Å, all at 2.84 Å, half at 2.87 Å, none at 3.78 Å, half at 3.80 Å, half at 4.94 Å and half at 4.99 Å", "energy_meV_per_magnetic_atom": -423}, {"order": "spins opposed in all of the Cr–Cr pairs at 2.49 Å, none at 2.84 Å, all at 2.87 Å, all at 3.78 Å, none at 3.80 Å, all at 4.94 Å and none at 4.99 Å", "energy_meV_per_magnetic_atom": -400}, {"order": "spins opposed in half of the Cr–Cr pairs at 2.49 Å, all at 2.84 Å, half at 2.87 Å, half at 3.78 Å, half at 3.80 Å, half at 4.94 Å and all at 4.99 Å", "energy_meV_per_magnetic_atom": -320}, {"order": "parallel spins", "energy_meV_per_magnetic_atom": 0}]}, "ground_state": {"method": "r²SCAN", "program": "dft", "energy_above_hull_meV_per_atom": 22}, "notes_on_the_results": {"notes": ["By their coarse meshes of k-points, the list's energies can be several meV off.", "The crystal's relaxation began in space group Pnma with 8 atoms in the primitive cell, and ended within 0.03 Å of the higher symmetry of space group Cmcm.", "The crystal lies 22 meV per atom above another structure of this formula, a measured one (COD 9016422) in space group Fm-3m.", "Spins are opposed in all of the Cr–Cr pairs at 2.49 Å and in all at 2.84 Å. The spins form (102) layers 0.9 Å apart, two up and two down.", "This is the lowest state found from 27 collinear starts. The list's distances and energies, per Cr, are from rougher runs with fewer k-points, on one structure close to the final one. With the two compared states relaxed and with the full k-points, this state lies 421 meV per Cr below parallel spins. The list leaves out further states, from −215 up. In the list, the state at 0 is a metal.", "In its magnetic order, a distortion shifts atoms by up to 0.06 Å, which is averaged out in the structure that is given.", "Without a U, the gap in r²SCAN of a compound with moments on an open d shell can be several times too narrow."]}}